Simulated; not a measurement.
{"formula": "TaNTe", "space_group": "R-3m", "property": "band gap", "method": {"name": "HSE06, without phonons or spin–orbit coupling, but for the values that name the coupling", "program": "dft", "known_error": "In our tests HSE06 closed several narrow gaps, of up to 0.3 eV, and an optical one of 0.75 eV. A zero can also be false where the real crystal has a lower symmetry."}, "notes": ["The calculation keeps the crystal's symmetry, so it could miss a gap that needs orbitals or charges to order, or atoms to pair."], "structure": {"cell": {"a": 3.531, "c": 31.189}, "sites": [["Ta", "6c", 0, 0, 0.1249], ["N", "6c", 0, 0, 0.1935], ["Te", "6c", 0, 0, 0.3925]], "relaxed_in": "r²SCAN+rVV10", "starting_structure": "a calculated one from the Alexandria database"}, "values": {"band_gap_eV": 0.0, "band_gap_with_spin_orbit_eV": 0.0}, "ground_state": {"method": "r²SCAN+rVV10", "program": "dft", "energy_above_hull_meV_per_atom": 49, "band_gap_eV": 0.0, "band_gap_with_spin_orbit_eV": 0.0, "magnetic_order": "none"}, "notes_on_the_results": {"notes": ["When HSE06 is made self-consistent with spin–orbit coupling, any gap is still under 0.05 eV."]}, "run_times": {"this_property": ["HSE06 single point with band energies (6 atoms, 128 k-points, bands at 3 k-points): 17 s on 16 vCPUs (AMD EPYC).", "HSE06 single point (6 atoms, 128 k-points): 11 s on 16 vCPUs (AMD EPYC).", "HSE06+SOC single point with band energies (6 atoms, 128 k-points, bands at 3 k-points): 97 s on 16 vCPUs (AMD EPYC).", "Together these used 33 vCPU-minutes."]}}